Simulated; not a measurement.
{"formula": "RbCaHgCl5", "space_group": "C2/c", "property": "Bader charges", "method": {"name": "r²SCAN+rVV10, with Bader's analysis of the density", "program": "our DFT code", "known_error": "In our tests on over 100 crystals, our DFT code's and VASP's mean charges of an element differed by 0.01 e in the median, and by about 0.3 e at most, in perchlorates, where our DFT code's match a calculation with all the electrons."}, "notes": ["Sites are numbered by element in the order of the structure's list, and are given only where an element's atoms differ by 0.05 e or more.", "A Bader charge is not an oxidation state: in a salt it's usually smaller, and in an alloy it also counts how the atoms share the space.", "Our own script averages the atoms' charges, and gives any maximum of the density on a bond between two like atoms of a non-metal or metalloid to those atoms.", "The values leave out spin–orbit coupling.", "The remaining notes are on the crystal's structure and ground state.", "The gap of a halide in r²SCAN+rVV10 is typically 25 to 35% too narrow, by our tests."], "values": {"mean_charges_e": {"Rb": 0.88, "Ca": 1.6, "Hg": 0.9, "Cl": -0.68}, "charges_of_unlike_sites_e": {"Cl1": -0.8, "Cl2": -0.64, "Cl3": -0.65}, "mean_basin_volumes_Å3": {"Rb": 28.7, "Ca": 13.1, "Hg": 25.2, "Cl": 35.0}}, "structure": {"cell": {"a": 8.839, "b": 12.113, "c": 9.805, "beta": 111.01}, "sites": [["Rb", "4e", 0, 0.3457, 0.25], ["Ca", "4a", 0, 0, 0], ["Hg", "4e", 0, 0.6822, 0.25], ["Cl", "4e", 0, 0.0796, 0.25], ["Cl", "8f", 0.1178, 0.2074, 0.5975], ["Cl", "8f", 0.1836, 0.4365, 0.9554]], "relaxed_in": "r²SCAN+rVV10", "starting_structure": "a calculated one from the Alexandria database"}, "ground_state": {"method": "r²SCAN+rVV10", "program": "our DFT code", "energy_above_hull_meV_per_atom": 48, "magnetic_order": "none"}, "run_times": {"this_property": ["Our DFT code, r²SCAN+rVV10 single point with Bader charges (16 atoms, 96 k-points): 13 s on 16 vCPUs (Intel Xeon)."]}}